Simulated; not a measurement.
{"formula": "BaPd2Sb2", "space_group": "P4/nmm", "property": "surface energy and work function", "of": {"face": "(0 0 1)", "terminations": ["half a plane of Ba, with Sb at 1.31 Å beneath it as cut", "half a plane of Ba, with Pd at 1.43 Å beneath it as cut"]}, "method": {"name": "r²SCAN on a slab", "program": "dft", "known_error": "In our r²SCAN tests, work functions were 0.2 eV too low on average and up to 0.7 (37 faces of 16 crystals), and five elements' mean surface energies within 21% of measurement; compounds' are untested."}, "notes": ["The surface stress is rough: in our test on one face of a metal, it went from 0.8 to 1.9 N/m with the mesh and the thickness.", "The cut leaves half of one plane on each side, and a face that ends in a whole plane can have very different values.", "The cut breaks 17.6 Ba–Pd (3.55 to 3.66 Å), 17.6 Ba–Sb (3.62 to 3.65 Å) and 4.4 Pd–Sb (2.74 Å) bonds per nm², for the two new faces together.", "The slab's two sides differ, so its energy and stress are their means, and any pair of numbers is in the order of the terminations.", "The slab is bare and stoichiometric. A learned potential (PET-OMat) chose its cut and starting positions, from which r²SCAN relaxed it, with its middle held. A reconstruction may have been missed, and no other thickness was tried.", "The values leave out spin–orbit coupling."], "values": {"mean_surface_energy_J_per_m2": 0.89, "work_function_eV": [1.94, 1.45], "mean_tensile_surface_stress_averaged_over_directions_N_per_m": -0.4, "outer_atoms_move_out_from_slab_middle_A": [{"Ba": -0.24}, {"Ba": -0.33}]}, "structure": {"origin_choice": 2, "cell": {"a": 4.771, "c": 10.791}, "sites": [["Ba", "2c", 0.25, 0.25, 0.2442], ["Pd", "2a", 0.75, 0.25, 0], ["Pd", "2c", 0.25, 0.25, 0.6231], ["Sb", "2b", 0.75, 0.25, 0.5], ["Sb", "2c", 0.25, 0.25, 0.8773]], "relaxed_in": "r²SCAN", "starting_structure": "a calculated one from the Materials Project", "slab": {"atoms": 20, "thickness_A": 10.8, "surface_cell": {"a": 6.75, "b": 6.75, "gamma": 90.0}}}, "ground_state": {"method": "r²SCAN", "program": "dft", "energy_above_hull_meV_per_atom": 0, "magnetic_order": "none"}, "notes_on_the_results": {"notes": ["Another cut of this face gives 0.85 J/m², as the mean of its two sides."]}, "run_times": {"this_property": ["The learned potential PET-OMat, first guess at the structure, which DFT may not use (10 atoms): 11 s on 4 vCPUs (AMD EPYC).", "The learned potential PET-OMat, screening and relaxations of candidate slabs, 4 runs (at most 112 atoms): from 26 s (1 face) to 5.3 min (13 faces) on 16 vCPUs, summing to 7.7 min.", "r²SCAN relaxation in a fixed cell, 5 runs (cell with vacuum): from 20 s (10 atoms, 64 k-points, 5 steps) to 80 s (30 atoms, 32 k-points, 6 steps) on 16 vCPUs (AMD EPYC), summing to 4.2 min.", "r²SCAN single point, 8 runs: from 19 s (10 atoms, 1,008 k-points) to 80 s (30 atoms, 72 k-points, cell with vacuum) on 16 vCPUs (AMD EPYC), summing to 5.4 min.", "r²SCAN single point (10 atoms, 144 k-points, cell with vacuum): 31 s on 4 vCPUs (AMD EPYC).", "Together these used 4.7 vCPU-hours.", "These runs were for 5 cuts of its faces together."]}}